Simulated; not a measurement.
{"formula": "CdSnSb2", "space_group": "I-42d", "property": "surface energy and work function", "of": {"face": "(0 0 1)", "terminations": ["2 Sb, with CdSn at 1.61 Å beneath it as cut", "CdSn, with 2 Sb at 1.61 Å beneath it as cut"]}, "method": {"name": "r²SCAN+rVV10 on a slab", "program": "dft", "known_error": "In our r²SCAN tests, work functions were 0.2 eV too low on average and up to 0.7 (37 faces of 16 crystals), and five elements' mean surface energies within 21% of measurement; compounds' are untested."}, "notes": ["The surface stress is rough: in our test on one face of a metal, it went from 0.8 to 1.9 N/m with the mesh and the thickness.", "The cut breaks 4.7 Cd–Sb (2.81 Å) and 4.7 Sn–Sb (2.82 Å) bonds per nm², for the two new faces together.", "The slab's two sides differ, so its energy and stress are their means, and any pair of numbers is in the order of the terminations.", "The slab is bare and stoichiometric. A learned potential (PET-OMat) chose its cut and starting positions, from which r²SCAN+rVV10 relaxed it, with its middle held. A reconstruction may have been missed, and no other thickness was tried.", "The values leave out spin–orbit coupling."], "caution": "Some of these results are doubtful; see the notes after them.", "values": {"mean_surface_energy_J_per_m2": 0.63, "work_function_eV": [4.84, 4.38], "mean_tensile_surface_stress_averaged_over_directions_N_per_m": 0.6, "outer_atoms_move_out_from_slab_middle_A": [{"Sb": {"least": -0.47, "greatest": 0.2}}, {"Cd": {"least": -0.81, "greatest": -0.5}, "Sn": {"least": -0.72, "greatest": 0.42}}]}, "structure": {"cell": {"a": 6.531, "c": 12.904}, "sites": [["Cd", "4a", 0, 0, 0], ["Sn", "4b", 0, 0, 0.5], ["Sb", "8d", 0.2481, 0.25, 0.125]], "relaxed_in": "r²SCAN+rVV10", "starting_structure": "a calculated one from the Materials Project", "slab": {"atoms": 32, "thickness_A": 12.9, "surface_cell": {"a": 9.24, "b": 9.24, "gamma": 90.0}}}, "ground_state": {"method": "r²SCAN+rVV10", "program": "dft", "energy_above_hull_meV_per_atom": 0, "magnetic_order": "none"}, "notes_on_the_results": {"notes": ["Relaxing forms new Sb–Sb bonds of 2.72 Å, and doubles the face's cell.", "It moves Cd atoms by up to 1.7 Å, so the values are of a face that has rearranged, and may no longer end as it was cut.", "The slab has a gap of 0.16 eV, at whose middle the Fermi level is taken.", "Another cut of this face gives 0.64 J/m².", "The remaining notes are on the crystal's structure and ground state.", "The ground state's bands, in r²SCAN+rVV10, touch or overlap only slightly, and that functional can close a real gap."]}, "run_times": {"this_property": ["The learned potential PET-OMat, first guess at the structure, which DFT may not use (8 atoms): 13 s on 4 vCPUs (AMD EPYC).", "The learned potential PET-OMat, screening and relaxations of candidate slabs, 4 runs (at most 112 atoms): from 23 s (1 face) to 4.0 min (13 faces) on 16 vCPUs (AMD EPYC), summing to 6.5 min.", "r²SCAN+rVV10 relaxation in a fixed cell, 6 runs (cell with vacuum): from 53 s (32 atoms, 18 k-points, 5 steps) to 3.2 min (48 atoms, 18 k-points, 6 steps) on 16 vCPUs (AMD EPYC), summing to 12 min.", "r²SCAN+rVV10 single point, 12 runs: from 25 s (8 atoms, 735 k-points) to 3.9 min (48 atoms, 35 k-points, cell with vacuum) on 16 vCPUs (AMD EPYC), summing to 20 min.", "r²SCAN+rVV10 single point with band energies, 3 runs (cell with vacuum): from 70 s (32 atoms, 45 k-points, bands at 14 k-points) to 2.2 min (32 atoms, 36 k-points, bands at 14 k-points) on 16 vCPUs (AMD EPYC), summing to 5.3 min.", "Together these used 12 vCPU-hours.", "These runs were for 6 cuts of its faces together."]}}